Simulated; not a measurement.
{"formula": "La4GaSn3", "space_group": "Pmm2", "property": "magnetic moments under pressure", "method": {"name": "r²SCAN, from cells of slightly less and more volume with the shape and atoms relaxed, at 0 K", "program": "dft", "known_error": "In our tests of r²SCAN on three strongly magnetic metals, the net moment's fall with pressure was within 12% of the measured one in two of them, but three times too small in YFe₂, and in 29 crystals whose d ln m/d ln V was 1 or more, another meta-GGA found no magnetic order in half, and typically differed by a factor of two in the rest."}, "notes": ["The values leave out spin–orbit coupling.", "The remaining notes are on the crystal's structure and ground state.", "r²SCAN can give a metal moments that are too large, or that the real one lacks, and can choose the wrong order."], "values": {"log_moment_slope_with_log_volume": -0.62, "hydrostatic_bulk_modulus_GPa": 57.8}, "structure": {"cell": {"a": 4.417, "b": 4.758, "c": 11.93}, "sites": [["La", "1a", 0, 0, 0], ["La", "1b", 0, 0.5, 0.488], ["La", "1c", 0.5, 0, 0.7121], ["La", "1d", 0.5, 0.5, 0.2173], ["Ga", "1a", 0, 0, 0.2751], ["Sn", "1b", 0, 0.5, 0.7688], ["Sn", "1c", 0.5, 0, 0.4249], ["Sn", "1d", 0.5, 0.5, 0.9377]], "relaxed_in": "r²SCAN", "starting_structure": "a calculated one from the Alexandria database"}, "ground_state": {"method": "r²SCAN", "program": "dft", "energy_above_hull_meV_per_atom": 33, "magnetic_order": "antiferromagnetic"}, "notes_on_the_results": {"notes": ["With 2% less and more volume (steps of 0.02 in ln V), and the shape and atoms relaxed, in the same magnetic order, the pressure changes by +1.20 and −1.11 GPa, which is a bulk modulus of 57.8 GPa. Each 1% of volume changes a by 0.34%, b by 0.34% and c by 0.32%.", "The integral of the spin density's size, which is 0.24 μB per atom, changes by +1.17% when squeezed and by −1.32% when stretched, so d ln m/d ln V is −0.62."]}, "run_times": {"this_property": ["r²SCAN relaxation in a fixed cell, 6 runs (16 atoms, 216 k-points, spin-polarised): from 46 s (1 step) to 4.9 min (4 steps) on 16 vCPUs, summing to 14 min."]}}